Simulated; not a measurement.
{"formula": "Sc3Hf5", "space_group": "Pmm2", "property": "magnetic ground state among collinear orders", "method": {"name": "r²SCAN", "program": "dft", "known_error": "On metals with no moment on V to Ni or in an f shell in our tests, it told rightly whether a magnet has a net moment or is an antiferromagnet in 4 of 7, gave moments to 7 of 18 that have no magnetic order, and made weak magnets' moments several times too large. Its competing phases and elements may have used any of our builds. Put on one zero, their energies agreed within 0.13 meV per atom in nine of ten, but about one magnetic run in fifty ended in another state."}, "notes": ["The moments are spins alone, and a site's is that within a sphere whose radius is about 0.4 of its atom's shortest bond.", "A label such as Sc1 counts that element's sites, in the structure's order.", "The values leave out spin–orbit coupling."], "caution": "Some of these results are doubtful; see the notes after them.", "structure": {"cell": {"a": 3.216, "b": 5.075, "c": 11.304}, "sites": [["Sc", "1a", 0, 0, 0], ["Sc", "1b", 0, 0.5, 0.1683], ["Sc", "1c", 0.5, 0, 0.2645], ["Hf", "1a", 0, 0, 0.509], ["Hf", "1b", 0, 0.5, 0.6707], ["Hf", "1c", 0.5, 0, 0.7515], ["Hf", "1d", 0.5, 0.5, 0.4277], ["Hf", "1d", 0.5, 0.5, 0.9119]], "relaxed_in": "r²SCAN", "starting_structure": "a calculated one from the Alexandria database"}, "values": {"magnetic_order": "ferromagnetic", "kind_of_order_is_decided_in_this_method": false, "net_moment_μB_per_formula_unit": 0.26, "magnetisation_T": 0.016, "site_moments_μB": {"Sc1": 0.04, "Sc2": 0.03, "Sc3": 0.08}, "spin_polarisation_at_fermi_level_percent": -3, "list_of_orders": [{"order": "parallel spins", "energy_meV_per_magnetic_atom": 0}, {"order": "no moments", "energy_meV_per_magnetic_atom": 2.0}]}, "ground_state": {"method": "r²SCAN", "program": "dft", "energy_above_hull_meV_per_atom": 16}, "notes_on_the_results": {"notes": ["By their coarse meshes of k-points, the list's energies can be several meV off.", "The polarisation is averaged over about 0.1 eV, and is negative since it favours the minority spin.", "The magnetic order is undecided, since the lowest states are too close to rank with confidence. The values are for one of them. DFT often gives a metal weak moments that the real one lacks, so this one's may not be real.", "This is the lowest state found from 11 collinear starts. The list's distances and energies, per magnetic atom, are from rougher runs with fewer k-points, on the structure relaxed from parallel spins. With the full k-points, and relaxed only where that promised a gain, the best other state lies 1.0 meV per magnetic atom higher. Most of the moment lies outside the spheres of the atoms that count as magnetic, so these energies aren't couplings between those atoms' spins. The atoms that count as magnetic here are 1/3 of the Sc.", "Its states at the Fermi level have no value with spin–orbit coupling, since the ground state and the further runs with it and without it don't all have the same net moment, which may or may not be the coupling's doing."]}}